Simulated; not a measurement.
{"formula": "LuBiO3", "space_group": "R3c", "property": "band gap under pressure", "method": {"name": "r²SCAN, from cells of slightly less and more volume with the shape and atoms relaxed, at 0 K", "program": "dft", "known_error": "In our tests of r²SCAN on nine mostly stiff crystals without moments, the gap's dE/d ln V was on average 1.0 eV from the measured one and its dE/dP 7 meV per GPa, though a soft crystal's error per GPa can be many times that."}, "notes": ["The slopes leave out spin–orbit coupling, which can change them.", "The remaining notes are on the crystal's structure and ground state.", "With spin–orbit coupling a gap in r²SCAN is usually too narrow, so it needn't be nearer the real one than the gap without."], "caution": "Some of these results are doubtful; see the notes after them.", "values": {"gap_slope_with_pressure_meV_per_GPa": null, "gap_slope_with_log_volume_eV": null, "least_direct_gap_slope_with_log_volume_eV": 2.01, "hydrostatic_bulk_modulus_GPa": 56.3}, "structure": {"cell": {"a": 5.955, "c": 14.895}, "sites": [["Lu", "6a", 0, 0, 0], ["Bi", "6a", 0, 0, 0.2121], ["O", "18b", 0.0369, 0.4258, 0.2755]], "relaxed_in": "r²SCAN", "starting_structure": "a calculated one from the Materials Project"}, "ground_state": {"method": "r²SCAN", "program": "dft", "energy_above_hull_meV_per_atom": 42, "band_gap_eV": 3.48, "band_gap_with_spin_orbit_eV": 2.98, "magnetic_order": "none"}, "notes_on_the_results": {"notes": ["With 2% less and more volume (steps of 0.02 in ln V), and the shape and atoms relaxed, the pressure changes by +1.31 and −0.94 GPa, which is a bulk modulus of 56.3 GPa. Each 1% of volume changes a by 0.24% and c by 0.53%.", "The r²SCAN gap changes by −21 meV when squeezed and by +10 meV when stretched. Those make no single slope, as the top of the valence bands moves to another k-point when stretched. The squeezed side alone gives a dE/d ln V of 1.03 eV and the stretched side 0.48, and neither counts as a result.", "The least direct gap changes by −38 meV when squeezed and by +42 meV when stretched, so its dE/d ln V is 2.01 eV and its dE/dP is −35.6 meV per GPa.", "The remaining notes are on the crystal's structure and ground state.", "Another structure of this formula, one built by analogy in space group C2/c, lies 11 meV per atom below the crystal.", "Without spin–orbit coupling, a wide gap in r²SCAN of an oxide of Bi is typically within about 10% of the measured edge of absorption."]}, "run_times": {"this_property": ["r²SCAN relaxation in a fixed cell, 5 runs (10 atoms, 320 k-points): from 9 s (1 step) to 18 s (5 steps) on 16 vCPUs (AMD EPYC), summing to 73 s.", "r²SCAN single point with band energies, 3 runs (10 atoms, 4×4×4 k-mesh, bands at 37 k-points): 13 to 15 s each on 4 vCPUs (AMD EPYC), summing to 43 s.", "Together these used 22 vCPU-minutes."]}}